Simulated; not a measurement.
{"formula": "Sr2ZnMoO6", "space_group": "Fm-3m", "property": "large polarons", "method": {"name": "r²SCAN, by Fröhlich's model and Feynman's solution of it, from the band masses, the Born charges and the vibrations at Γ", "program": "dft", "known_error": "In our tests on six simple semiconductors and halides, the electrons' coupling lay within 20% of the value that follows from measurements in five (listed by Devreese, arXiv:cond-mat/0004497) and was half of it in CuCl (whose measured phonon we took from memory), and holes, edges of d or f bands and compounds of Pb, Bi or Po weren't tested."}, "notes": ["Masses are in electron masses, at the polar phonons' energy from each band edge, and α is the Fröhlich coupling. The model leaves out short-range forces, which can trap a carrier whatever its α.", "The remaining notes are on the crystal's structure and ground state.", "A real form can lie above another if it is made at high pressure or temperature. DFT can also misrank two forms, as r²SCAN puts rutile above anatase, and hcp Co above bcc.", "The gap in r²SCAN is typically 20 to 30% too narrow, by our tests."], "caution": "Some of these results are doubtful; see the notes after them.", "values": {"electron_frohlich_coupling": null, "electron_polaron_binding_meV": null, "electron_polaron_mass_m_e": null, "hole_frohlich_coupling": null, "hole_polaron_binding_meV": null, "hole_polaron_mass_m_e": null, "mean_longitudinal_polar_phonon_meV": null}, "structure": {"cell": {"a": 7.927}, "sites": [["Sr", "8c", 0.25, 0.25, 0.25], ["Zn", "4a", 0, 0, 0], ["Mo", "4b", 0.5, 0.5, 0.5], ["O", "24e", 0.2594, 0, 0]], "relaxed_in": "r²SCAN", "starting_structure": "a calculated one from the Materials Project"}, "ground_state": {"method": "r²SCAN", "program": "dft", "energy_above_hull_meV_per_atom": 13, "magnetic_order": "none"}, "notes_on_the_results": {"notes": ["A vibration at Γ is imaginary, at 132i cm⁻¹, so the crystal would distort. That vibration's kinetic energy is 100% O.", "ε∞ is 4.78. What follows is for the undistorted crystal, and leaves out any vibration that stays imaginary with the long wave's own field. By the others, 1/ε∞ − 1/ε₀, as a mean over directions, is 0.190. The longitudinal polar modes that screen most lie between 33 and 96 meV. Of all this, only ε∞ counts as a value.", "Electrons, at X: the conductivity mass is 1.7, and α uses ⟨√m⟩² = 1.9. Summed over the polar modes, α is 3.92, and with a mean phonon of 63 meV the length √(ħ/2mω) is 5.7 Å. The polaron is bound by 262 meV, and its mass is 5.1. With the band's anisotropy, the coupling is taken to add to the polaron's mass as α = 4.43 would in a round band. By direction and band, the masses run from about 1.2 to 5.2 or more, so one mass stands for them only roughly. So heavy a carrier, with so short a length, may really be a small polaron, which this model doesn't describe. None of these numbers for the electrons counts as a value, since the crystal would distort.", "Holes, at L: the conductivity mass is 0.66, and α uses ⟨√m⟩² = 1.2, over 2 bands. Summed over the polar modes, α is 3.11, and with a mean phonon of 63 meV the length √(ħ/2mω) is 7.2 Å. The polaron is bound by 205 meV, and its mass is 1.1. With the band's anisotropy, the coupling is taken to add to the polaron's mass as α = 2.63 would in a round band. The bands' mixing, which is left out, would make the polaron heavier. By direction and band, the masses run from about 0.38 to 19 or more, so one mass stands for them only roughly. None of these numbers for the holes counts as a value, since the crystal would distort.", "The remaining notes are on the crystal's structure and ground state.", "Another structure of this formula, a measured one (COD 1563082) in space group I4/m, lies 11 meV per atom below the crystal."]}, "run_times": {"this_property": ["r²SCAN DFPT Γ-point phonons, permittivity and Born charges with their ground state (10 atoms, 5×5×5 k-mesh, further k-points of its own for the field's response): 17 s on 16 vCPUs (AMD EPYC).", "r²SCAN single point with band energies, 2 runs (10 atoms, 4×4×4 k-mesh): 10 s (bands at 35 k-points) and 11 s (bands at 56 k-points) on 4 vCPUs (AMD EPYC).", "Together these used 5.9 vCPU-minutes."]}}